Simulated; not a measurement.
{"molecule": "Mo(NMe2)3", "what": "How tris(dimethylamido)molybdenum ionises, takes up an electron and breaks into ions, in the gas", "formula": "C6H18MoN3", "ligands": {"NMe2": "dimethylamido"}, "about": "Each species is calculated as one molecule in vacuum, in its lowest form found. Molecules are chosen to fill series, and some have never been made.", "series": ["The ions of M(NMe2)3, in the gas", "The ions of MoX3, in the gas", "The ions of MoCl₃₋ₙ(NMe2)ₙ, in the gas", "The ions of Mo(NMe2)ₙ, in the gas", "Ions by the loss of NMe2 from M(NMe2)3, in the gas", "Ions by the loss of X from MoX3, in the gas", "Ions by the loss of NMe2 from Mo(NMe2)ₙ, in the gas"], "method": {"program": "PySCF 2.15.1, with density fitting. Our own code converges most of its orbitals, by direct minimisation, moves the atoms, and does some of its sums in a faster order.", "structures": "Relaxed in ωB97X-D3(BJ) and def2-TZVP (def2-SVP on C and H past 12 atoms), with core potentials beyond Kr, and with diffuse s and p functions for an anion. Differences of its forces gave the harmonic vibrations. Hirshfeld's charges and spins rest on spherical, spin-restricted Hartree–Fock atoms in their ground configurations, with fractional fillings.", "search": "A neutral's shapes, conformers and spins were searched with the learned potential OrbMol-v2, and then with DFT. Each ion was relaxed in its likely spins, first in def2-SVP, from the neutral's structure, from forms that the potential proposed and, with up to 8 atoms, from stretched and bent ones. NMe2⁺ also started with a hydrogen moved on to the radical's N, O or S. An ion is given in the lowest form that any start reached, even if its bonds changed. Other isomers weren't searched for, and may lie lower.", "energies": "Differences of single points on those structures, with all electrons and scalar relativity (X2C), in x2c-TZVPPall with diffuse s, p and d functions (on H, x2c-TZVPall with a diffuse s). Each electronic state is the lowest found in ωB97X-D3(BJ), and the other methods start from it. Open shells are unrestricted, and so is a singlet where that was found to lower it. The main method is ωB97M-V, whose VV10 term is added after convergence, and B2GP-PLYP is a double hybrid. Each species has the spin that is lowest in ωB97M-V, unless all three other functionals put another lower. PBE0, and r²SCAN more so, tend to spread a hole or an extra electron too widely, which makes such ions too stable. An anion counts only if it holds its electron, in ωB97M-V and at its own structure, since the energy of one that doesn't depends on the basis.", "shared_terms": "Every method's value includes the same spin–orbit shift, from two-component X2C with Boettger's screening, in a split-valence basis, with 30% exact and 70% non-collinear Slater exchange, whose spin part is scaled where a transition metal's spin would otherwise change. In tests that scaling itself lowered a state by up to 0.14 eV (2% of an ionisation energy), and which states had it isn't recorded. The shift can also miss much of a degenerate level's lowering, which matters most in small radicals of heavy metals. Adiabatic values and thresholds are for 0 K, with the same unscaled zero-point energies. Vertical ones have none. An affinity is positive where the anion lies below the neutral.", "neutrals_whose_search_was_refined_in_PBE0-D3(BJ)_in_dft": ["Mo(NMe2)3", "Mo(NMe2)2", "NMe2"]}, "checks_against_measurements": ["On 24 measured vertical ionisation energies of transition metals' compounds (d⁰ and d¹⁰ halides and oxides, metallocenes and two carbonyls), ωB97M-V is off by a mean of 0.22 eV (2.3%), which passes the limit of 5% that was set beforehand, as do its trends. It had no case like this one, so this counts as unchecked.", "On 23 measured adiabatic ionisation energies of transition metals' compounds (small oxides, carbonyls, Cp compounds and three monofluorides), ωB97M-V is off by a mean of 0.22 eV (2.9%), which passes the limit of 5% that was set beforehand, as do its trends. It had no case like this one, so this counts as unchecked.", "On 36 measured adiabatic electron affinities of transition metals' compounds (mostly oxides and carbonyls, with only two halides), ωB97M-V is off by a mean of 0.20 eV (9.8%), which passes the limit of 12% that was set beforehand, as do its trends. It had no case like this one, so this counts as unchecked.", "On 14 measured vertical detachment energies (two thirds of them of metal halides' closed-shell anions), ωB97M-V is off by a mean of 0.13 eV (2.7%), but that is too few to judge. It gave no value for 1 more. Its mean signed error is -2.0%, and its largest is 0.22 eV. Its differences between related molecules are 17% off, and 5 of the 5 that are clearly not zero have the right sign. The other methods' mean errors are PBE0-D3(BJ) 11.1% on 14, r²SCAN-D4 15.0% on 14, B2GP-PLYP-D3(BJ) 5.4% on 14, CCSD(T) 1.2% on 14.", "On 16 measured thresholds of dissociative ionisation (of halomethanes, three hydrides and three carbonyls), ωB97M-V is off by a mean of 0.25 eV (2.1%), which passes the limit of 3% that was set beforehand, as do its trends. It had no case like this one, so this counts as unchecked.", "Vertical affinities and the other thresholds have no check of their own."], "check_of_the_search": "120 of these molecules, of up to 25 atoms, were drawn at random and calculated again from other starts, with twice the search. Of 63 main-group ones, 59 kept their ionisation energies and adiabatic affinity within 0.05 eV (about 0.5% of an ionisation energy), and in 1 a value changed by over 0.2 eV or only one search found the ion. Of 57 with a transition metal, 54 kept their ionisation energies and adiabatic affinity within 0.05 eV (about 0.5% of an ionisation energy), and in none a value changed by over 0.2 eV or only one search found the ion.", "check_in_a_second_code": "Psi4 1.11 repeated ωB97M-V's single points for 56 small molecules drawn at random, from its own first guess and with no search for the electronic state. Of 99 adiabatic ionisation energies and affinities, 88 agree within 0.02 eV (about 0.2% of an ionisation energy, or 1% of an affinity), and 9 differ by over 0.1 eV. In 8 of those Psi4's total energies are the higher, as they would be if it stopped in a higher state. The median difference is 0.3 meV. ", "doubts": ["Some of these results are doubtful; see the notes after them."], "ionisation": {"vertical_ionisation_energy": {"eV": {"ωB97M-V": 7.18, "PBE0-D3(BJ)": 7.1, "r²SCAN-D4": 6.55, "B2GP-PLYP-D3(BJ)": 7.04}, "agreement": "They agree on its sign, and span 0.63 eV (9% of ωB97M-V's).", "of_which_eV": {"spin–orbit": 0.0}}, "adiabatic_ionisation_energy": {"eV": {"ωB97M-V": 5.76, "PBE0-D3(BJ)": 5.66, "r²SCAN-D4": 5.46, "B2GP-PLYP-D3(BJ)": 5.49}, "agreement": "They agree on its sign, and span 0.30 eV (5% of ωB97M-V's).", "of_which_eV": {"zero-point": 0.08, "spin–orbit": 0.0}}, "the_ion's_relaxation_from_the_neutral's_structure_in_ωB97M-V_eV": -1.5, "the_orbital_that_is_emptied_in_ωB97M-V": {"percent_on": {"Mo 4d": 64, "Mo 5s": 22, "N 2p": 8}, "rms_radius_Å": 1.6, "without_that_electron_it_is_a": "triplet"}}, "attachment": {"vertical_electron_affinity": {"eV": {"ωB97M-V": 0.1, "PBE0-D3(BJ)": 0.04, "r²SCAN-D4": 0.08, "B2GP-PLYP-D3(BJ)": -0.16}, "agreement": "They disagree on its sign, and span 0.26 eV (260% of ωB97M-V's).", "of_which_eV": {"spin–orbit": 0.0}}, "adiabatic_electron_affinity": {"eV": {"ωB97M-V": 0.24, "PBE0-D3(BJ)": 0.13, "r²SCAN-D4": 0.2, "B2GP-PLYP-D3(BJ)": -0.08}, "agreement": "They disagree on its sign, and span 0.32 eV (133% of ωB97M-V's).", "of_which_eV": {"zero-point": 0.08, "spin–orbit": 0.0}}, "anion's_vertical_detachment_energy": {"eV": {"ωB97M-V": 0.24, "PBE0-D3(BJ)": 0.12, "r²SCAN-D4": 0.17, "B2GP-PLYP-D3(BJ)": -0.08}, "agreement": "They disagree on its sign, and span 0.32 eV (133% of ωB97M-V's).", "of_which_eV": {"spin–orbit": 0.0}}, "the_ion's_relaxation_from_the_neutral's_structure_in_ωB97M-V_eV": -0.07, "the_extra_electron's_orbital_in_the_relaxed_anion_in_ωB97M-V": {"percent_on": {"Mo 4d": 51, "Mo 5s": 38, "beyond the free atoms' filled and partly filled shells": 4}, "rms_radius_Å": 2.5, "without_that_electron_it_is_a": "quartet"}}, "breaking": {"a_threshold_is": "The least energy that an electron has to bring, for two parts at rest in their lowest forms. An ion can appear later than that, since no barrier or rate of breaking is calculated, and attachment happens only at the molecule's resonances, which aren't calculated either. A negative threshold means that the step gives out energy. To break a bond into neutrals or an ion pair, an electron usually has to excite the molecule first, which can take several eV more than the energy given. Only the breaks that are listed were calculated, and another, such as one within a ligand or the loss of H2 or HX, may need less.", "breaks": [{"parts": [{"species": "Mo(NMe2)2", "name": "bis(dimethylamido)molybdenum", "spins": {"Mo(NMe2)2": "quintet", "Mo(NMe2)2⁺": "quartet", "Mo(NMe2)2⁻": "quartet"}, "in_ωB97M-V_eV": {"adiabatic ionisation energy": 5.84, "adiabatic electron affinity": 0.59}}, {"species": "NMe2", "name": "dimethylaminyl radical", "spins": {"NMe2": "doublet", "NMe2⁺": "singlet", "NMe2⁻": "singlet"}, "in_ωB97M-V_eV": {"adiabatic ionisation energy, to NMe2⁺ (rearranged)": 5.76, "adiabatic electron affinity": 0.47}, "notes": ["NMe2⁺ has 1 stretched or broken C–H bond (1.97 Å) and 1 new N–H contact at a bonding distance (1.02 Å).", "In the search's def2-SVP, the lowest form with the neutral's bonds is a triplet 3.2 eV higher, which may not be a minimum."]}], "thresholds": [{"bond dissociation energy at 0 K": "Mo(NMe2)3 → Mo(NMe2)2 + NMe2", "eV": {"ωB97M-V": 3.14, "PBE0-D3(BJ)": 3.07, "r²SCAN-D4": 2.96, "B2GP-PLYP-D3(BJ)": 3.25}, "agreement": "They agree on its sign, and span 0.29 eV (9% of ωB97M-V's).", "of_which_eV": {"zero-point": -0.1, "spin–orbit": 0.0}}, {"dissociative ionisation": "e⁻ + Mo(NMe2)3 → Mo(NMe2)2⁺ + NMe2 + 2 e⁻", "eV": {"ωB97M-V": 8.98, "PBE0-D3(BJ)": 8.85, "r²SCAN-D4": 8.65, "B2GP-PLYP-D3(BJ)": 8.93}, "agreement": "They agree on its sign, and span 0.33 eV (4% of ωB97M-V's).", "of_which_eV": {"zero-point": -0.07, "spin–orbit": 0.0}, "dissociation_energy_of_Mo(NMe2)3⁺_into_these_in_ωB97M-V_eV": 3.23}, {"dissociative ionisation": "e⁻ + Mo(NMe2)3 → Mo(NMe2)2 + NMe2⁺ (rearranged) + 2 e⁻", "eV": {"ωB97M-V": 8.9, "PBE0-D3(BJ)": 8.96, "r²SCAN-D4": 8.95, "B2GP-PLYP-D3(BJ)": 8.99}, "agreement": "They agree on its sign, and span 0.09 eV (1% of ωB97M-V's).", "of_which_eV": {"zero-point": 0.05, "spin–orbit": 0.0}, "dissociation_energy_of_Mo(NMe2)3⁺_into_these_in_ωB97M-V_eV": 3.14}, {"dissociative attachment": "e⁻ + Mo(NMe2)3 → Mo(NMe2)2⁻ + NMe2", "eV": {"ωB97M-V": 2.55, "PBE0-D3(BJ)": 2.76, "r²SCAN-D4": 2.7, "B2GP-PLYP-D3(BJ)": 2.84}, "agreement": "They agree on its sign, and span 0.29 eV (11% of ωB97M-V's).", "of_which_eV": {"zero-point": -0.15, "spin–orbit": 0.0}, "dissociation_energy_of_Mo(NMe2)3⁻_into_these_in_ωB97M-V_eV": 2.79}, {"dissociative attachment": "e⁻ + Mo(NMe2)3 → Mo(NMe2)2 + NMe2⁻", "eV": {"ωB97M-V": 2.67, "PBE0-D3(BJ)": 2.67, "r²SCAN-D4": 2.56, "B2GP-PLYP-D3(BJ)": 2.79}, "agreement": "They agree on its sign, and span 0.23 eV (9% of ωB97M-V's).", "of_which_eV": {"zero-point": -0.18, "spin–orbit": 0.0}, "dissociation_energy_of_Mo(NMe2)3⁻_into_these_in_ωB97M-V_eV": 2.92}, {"ion pair": "e⁻ + Mo(NMe2)3 → Mo(NMe2)2⁻ + NMe2⁺ (rearranged) + e⁻", "eV": {"ωB97M-V": 8.3, "PBE0-D3(BJ)": 8.65, "r²SCAN-D4": 8.69, "B2GP-PLYP-D3(BJ)": 8.58}, "agreement": "They agree on its sign, and span 0.39 eV (5% of ωB97M-V's).", "of_which_eV": {"zero-point": 0.0, "spin–orbit": 0.0}}]}], "notes": ["In ωB97M-V the lowest dissociative ionisation here is e⁻ + Mo(NMe2)3 → Mo(NMe2)2 + NMe2⁺ (rearranged) + 2 e⁻, at 8.90 eV. Another is lower in PBE0-D3(BJ), r²SCAN-D4 and B2GP-PLYP-D3(BJ).", "Of the thresholds given, the lowest whose ion keeps its own bonds is e⁻ + Mo(NMe2)3 → Mo(NMe2)2⁺ + NMe2 + 2 e⁻, at 8.98 eV.", "In ωB97M-V the lowest dissociative attachment here is e⁻ + Mo(NMe2)3 → Mo(NMe2)2⁻ + NMe2, at 2.55 eV. Another is lower in PBE0-D3(BJ), r²SCAN-D4 and B2GP-PLYP-D3(BJ)."]}, "structures": [{"species": "Mo(NMe2)3", "spin": "quartet", "⟨S²⟩_in_ωB97M-V": 3.76, "spins_relaxed": ["doublet", "quartet"], "electronic_energies_of_other_low_spins_over_this_one_eV": {"doublet": {"ωB97M-V": 0.44, "PBE0-D3(BJ)": 0.62, "r²SCAN-D4": 0.53, "B2GP-PLYP-D3(BJ)": 0.42}}, "in_ωB97X-D3(BJ)": {"parts": [{"part": "Mo", "count": 1, "Hirshfeld_charge_e": 0.59, "Hirshfeld_spin": 2.68}, {"part": "NMe2", "count": 3, "distances_Å": {"Mo–N": 1.96}, "Hirshfeld_charge_e": -0.2, "Hirshfeld_spin": 0.11}], "angles_degrees": {"N–Mo–N": [120]}, "zero_point_energy_eV": 6.665, "atoms_Å": "Mo 0.000 0.000 0.000; C 2.294 -1.822 0.712; N 1.465 -1.259 -0.335; C 1.836 -1.727 -1.654; H 2.224 -2.928 0.742; H 1.982 -1.442 1.699; H 3.362 -1.560 0.576; H 1.182 -1.279 -2.421; H 2.881 -1.458 -1.908; H 1.745 -2.828 -1.741; C 0.650 2.629 1.323; N 0.361 1.925 0.090; C 0.367 2.796 -1.067; H 0.635 1.934 2.178; H -0.095 3.424 1.526; H 1.650 3.108 1.298; H 1.352 3.284 -1.209; H -0.393 3.598 -0.981; H 0.145 2.224 -1.983; C -2.787 -0.799 -0.828; N -1.827 -0.666 0.248; C -2.362 -1.082 1.529; H -3.121 -1.848 -0.956; H -3.690 -0.181 -0.651; H -2.344 -0.472 -1.784; H -1.602 -0.969 2.320; H -3.243 -0.477 1.822; H -2.676 -2.145 1.518"}}, {"species": "Mo(NMe2)3⁺", "spin": "triplet", "⟨S²⟩_in_ωB97M-V": 2.02, "spins_relaxed": ["singlet", "triplet", "quintet"], "electronic_energies_of_other_low_spins_over_this_one_eV": {"singlet": {"ωB97M-V": 0.08, "PBE0-D3(BJ)": 0.26, "r²SCAN-D4": 0.31, "B2GP-PLYP-D3(BJ)": 0.05}}, "starts_relaxed": {"by the learned potential": 60, "by DFT": 5}, "in_ωB97X-D3(BJ)": {"parts": [{"part": "Mo", "count": 1, "Hirshfeld_charge_e": 0.77, "Hirshfeld_spin": 1.85}, {"part": "NMe2", "count": 1, "distances_Å": {"Mo–N": 1.878}, "Hirshfeld_charge_e": 0.11, "Hirshfeld_spin": 0.03}, {"part": "NMe2", "count": 2, "distances_Å": {"Mo–N": 1.888}, "Hirshfeld_charge_e": 0.06, "Hirshfeld_spin": 0.06}], "angles_degrees": {"N–Mo–N": [112, 114, 116]}, "zero_point_energy_eV": 6.743, "atoms_Å": "Mo 0.000 0.000 0.000; C 2.654 -0.425 -1.199; N 1.317 -0.957 -0.935; C 1.026 -2.212 -1.630; H 3.416 -1.143 -0.857; H 2.805 0.522 -0.663; H 2.792 -0.253 -2.280; H 0.008 -2.555 -1.395; H 1.119 -2.078 -2.721; H 1.736 -2.990 -1.308; C -0.198 2.573 1.223; N 0.304 1.863 0.050; C 0.677 2.719 -1.069; H -0.535 1.857 1.996; H -1.045 3.231 0.965; H 0.601 3.181 1.680; H 1.508 3.384 -0.780; H -0.174 3.343 -1.390; H 1.005 2.107 -1.922; C -2.378 -0.641 -1.746; N -1.786 -0.427 -0.433; C -2.739 -0.158 0.641; H -3.014 -1.542 -1.735; H -2.999 0.222 -2.044; H -1.589 -0.783 -2.498; H -2.204 0.095 1.578; H -3.407 0.683 0.389; H -3.347 -1.051 0.859"}}, {"species": "Mo(NMe2)3⁻", "spin": "triplet", "⟨S²⟩_in_ωB97M-V": 2.08, "spins_relaxed": ["singlet", "triplet", "quintet"], "electronic_energies_of_other_low_spins_over_this_one_eV": {"quintet": {"ωB97M-V": 0.41, "PBE0-D3(BJ)": 0.38, "r²SCAN-D4": 0.41, "B2GP-PLYP-D3(BJ)": 0.28}, "singlet": {"ωB97M-V": 0.42, "PBE0-D3(BJ)": 0.47, "r²SCAN-D4": 0.44, "B2GP-PLYP-D3(BJ)": 0.13, "note": "This is a mixture of spins (⟨S²⟩ is 1.00 in ωB97M-V), so the pure singlet's gap may differ much. It's probably about twice as large."}}, "starts_relaxed": {"by the learned potential": 84, "by DFT": 7}, "in_ωB97X-D3(BJ)": {"parts": [{"part": "Mo", "count": 1, "Hirshfeld_charge_e": 0.32, "Hirshfeld_spin": 1.86}, {"part": "NMe2", "count": 3, "distances_Å": {"Mo–N": 1.997}, "Hirshfeld_charge_e": -0.44, "Hirshfeld_spin": 0.05}], "angles_degrees": {"N–Mo–N": [120]}, "zero_point_energy_eV": 6.586, "atoms_Å": "Mo 0.000 0.000 0.000; C 1.631 -1.669 -1.969; N 1.433 -1.255 -0.602; C 2.404 -1.863 0.274; H 2.641 -1.389 -2.350; H 0.882 -1.196 -2.622; H 1.540 -2.774 -2.090; H 2.238 -1.536 1.311; H 2.347 -2.977 0.253; H 3.449 -1.593 -0.007; C 0.861 2.655 1.238; N 0.360 1.963 0.076; C 0.152 2.873 -1.024; H 1.015 1.946 2.066; H 0.157 3.445 1.591; H 1.834 3.162 1.037; H 1.093 3.390 -1.324; H -0.584 3.673 -0.772; H -0.229 2.329 -1.901; C -2.904 -0.864 -0.379; N -1.792 -0.707 0.526; C -2.143 -1.126 1.861; H -3.246 -1.924 -0.443; H -3.789 -0.263 -0.064; H -2.619 -0.540 -1.392; H -1.284 -1.000 2.538; H -2.993 -0.535 2.276; H -2.452 -2.197 1.897"}}], "notes_on_the_results": {"doubts": ["The singlet of Mo(NMe2)3⁺ lies too close to its triplet to be sure of its spin.", "In the reference determinant of B2GP-PLYP-D3(BJ), Mo(NMe2)3⁻ is a mixture of spins (⟨S²⟩ is 2.89, against 2.00 for a pure triplet), which makes B2GP-PLYP-D3(BJ) less sure.", "In B2GP-PLYP-D3(BJ), Mo(NMe2)3⁻ slid away from the electronic state that it started in.", "In the reference determinant of B2GP-PLYP-D3(BJ), Mo(NMe2)2⁻ is a mixture of spins (⟨S²⟩ is 4.14, against 3.75 for a pure quartet), which makes B2GP-PLYP-D3(BJ) less sure.", "In r²SCAN-D4, Mo(NMe2)3⁺ at the neutral's structure slid away from the electronic state that it started in.", "In the reference determinant of B2GP-PLYP-D3(BJ), Mo(NMe2)3⁻ at the neutral's structure is a mixture of spins (⟨S²⟩ is 2.93, against 2.00 for a pure triplet), which makes B2GP-PLYP-D3(BJ) less sure.", "In B2GP-PLYP-D3(BJ), Mo(NMe2)3⁻ at the neutral's structure slid away from the electronic state that it started in."]}, "run_times": ["ωB97X-D3(BJ) relaxations of a neutral species, with its vibrations, and its single points in four functionals and with spin–orbit coupling, and its ions at that structure, its Hartree–Fock orbitals and its dipole in small fields, in PySCF (28 atoms): 2,983 s on 16 vCPUs (AMD EPYC).", "search over the ions' shapes, conformers and spins, with the learned potential OrbMol-v2, 3 runs (9 to 28 atoms): 78 to 385 s each on 4 vCPUs (AMD EPYC).", "ωB97X-D3(BJ) relaxations of a cation, with its vibrations, and its single points in four functionals and with spin–orbit coupling, in PySCF (28 atoms): 3,369 s on 16 vCPUs (AMD EPYC).", "ωB97X-D3(BJ) relaxations of an anion, with its vibrations, and its single points in four functionals and with spin–orbit coupling, in PySCF (28 atoms): 5,597 s on 16 vCPUs (AMD EPYC).", "ωB97X-D3(BJ) relaxations of a neutral species, with its vibrations, and its single points in four functionals and with spin–orbit coupling, and its ions at that structure, its Hartree–Fock orbitals and its dipole in small fields, in PySCF (19 atoms): 1,839 s on 8 vCPUs (AMD EPYC).", "ωB97X-D3(BJ) relaxations of a cation, with its vibrations, and its single points in four functionals and with spin–orbit coupling, in PySCF (19 atoms): 2,523 s on 8 vCPUs (AMD EPYC).", "ωB97X-D3(BJ) relaxations of an anion, with its vibrations, and its single points in four functionals and with spin–orbit coupling, in PySCF (19 atoms): 2,958 s on 8 vCPUs (AMD EPYC).", "ωB97X-D3(BJ) relaxations of a neutral species, with its vibrations, and its single points in four functionals and with spin–orbit coupling, and its ions at that structure, its Hartree–Fock orbitals and its dipole in small fields, in PySCF (9 atoms): 333 s on 4 vCPUs (AMD EPYC).", "ωB97X-D3(BJ) relaxations of a cation, with its vibrations, and its single points in four functionals and with spin–orbit coupling, in PySCF (9 atoms): 185 s on 4 vCPUs (Intel Xeon).", "ωB97X-D3(BJ) relaxations of an anion, with its vibrations, and its single points in four functionals and with spin–orbit coupling, in PySCF (9 atoms): 236 s on 4 vCPUs (AMD EPYC)."]}